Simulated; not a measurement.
{"formula": "Ni4AuS8", "space_group": "F-43m", "property": "relaxed structure and formation energy", "method": {"name": "r²SCAN", "program": "dft", "known_error": "On compounds other than oxides and halides in our tests, it missed measured formation enthalpies by 0.06 eV per atom and volumes by 1.6% on average. Its competing phases and elements may have used any of our builds. Put on one zero, their energies agreed within 0.13 meV per atom in nine of ten, but about one magnetic run in fifty ended in another state."}, "notes": ["A learned potential took the relaxation's first steps, and DFT finished it. No distortion of lower symmetry was looked for, except any that an order of spins or orbitals brings, so the crystal may be unstable against one.", "The values with spin–orbit coupling rest on a further run, with no atom moved. All the others leave it out.", "The hull is built from a list of measured and predicted phases of these elements, in the same method. Most of those were relaxed by a learned potential and then loosely by DFT, which in a few left the potential's cell as it was.", "In our tests the cohesive energies of 22 transition metals missed by 0.4 eV per atom on average, and a compound carries its elements' errors in proportion.", "The states at the Fermi level are averaged over about 0.1 eV.", "A label such as S1 counts that element's sites, in the structure's order.", "The formation energy is relative to ferromagnetic fcc Ni, fcc Au and orthorhombic S₈.", "Our list of phases has no other structure of this formula, so none was compared."], "values": {"formation_energy_eV_per_atom": -0.294, "energy_above_hull_meV_per_atom": 106, "cohesive_energy_eV_per_atom": 3.81, "band_gap_eV": 0.0, "states_at_fermi_level_per_eV_per_atom": 0.46, "unenhanced_sommerfeld_coefficient_mJ_per_K2_per_mol_of_atoms": 1.09, "density_g_per_cm3": 5.11, "volume_Å3_per_atom": 17.22, "magnetic_order": "none", "formation_energy_with_spin_orbit_eV_per_atom": -0.297, "band_gap_with_spin_orbit_eV": 0.0, "states_at_fermi_level_with_spin_orbit_per_eV_per_atom": 0.46, "dimensions_of_bonding": 3, "is_polar": false, "nearest_neighbours_Å": {"Ni–S": 2.26, "Au–S": 2.37}, "neighbours": {"Ni": "6 S (3 at 2.26 and 3 at 2.29 Å) [NiS₆ octahedron, angles 80 to 97°]", "Au": "4 S at 2.37 Å [AuS₄ tetrahedron]", "S1": "3 Ni at 2.29 Å and 1 Au at 2.37 Å", "S2": "3 Ni at 2.26 Å"}, "shortest_distances_of_other_pairs_Å": {"Ni–Ni": 3.32}, "lowest_mixture_of_other_formulas": [{"formula": "NiS2", "space_group": "Pa-3", "share_of_atoms": 0.75, "formation_energy_eV_per_atom": -0.429, "structure_is_from": "the Materials Project"}, {"formula": "Ni3S4", "space_group": "Fd-3m", "share_of_atoms": 0.135, "formation_energy_eV_per_atom": -0.484, "structure_is_from": "the Materials Project"}, {"formula": "Au2S", "space_group": "Pn-3m", "share_of_atoms": 0.115, "formation_energy_eV_per_atom": -0.112, "structure_is_from": "the Materials Project"}], "energy_above_that_mixture_meV_per_atom": 106}, "structure": {"cell": {"a": 9.638}, "sites": [["Ni", "16e", 0.378, 0.378, 0.378], ["Au", "4a", 0, 0, 0], ["S", "16e", 0.1419, 0.1419, 0.1419], ["S", "16e", 0.6119, 0.6119, 0.6119]], "relaxed_in": "r²SCAN", "before_relaxation": {"source": "a calculated one from the Alexandria database", "space_group": "F-43m", "cell": {"a": 9.726}, "sites": [["Ni", "16e", 0.3779, 0.3779, 0.3779], ["Au", "4a", 0, 0, 0], ["S", "16e", 0.1428, 0.1428, 0.1428], ["S", "16e", 0.6103, 0.6103, 0.6103]]}}, "notes_on_the_results": {"notes": ["Through its 6 S, Ni shares edges with 6 Ni, and corners with 3 Au. Through its 4 S, Au shares corners with 12 Ni.", "Weak moments appear on a coarse mesh of k-points, but not on the finest."]}, "run_times": {"relaxation_and_ground_state": ["The learned potential PET-OMat, first guess at the structure, which DFT may not use (13 atoms): 8 s on 4 vCPUs (Intel Xeon).", "r²SCAN single point, 7 runs (13 atoms): from 12 s (6×6×6 k-mesh, light settings) to 67 s (432 k-points, spin-polarised) on 4 vCPUs (Intel Xeon), summing to 4.0 min.", "r²SCAN single point, 4 runs (spin-polarised, light settings): from 16 s (13 atoms, 6×6×6 k-mesh) to 36 s (26 atoms, 108 k-points) on 16 vCPUs (AMD EPYC), summing to 1.9 min.", "r²SCAN relaxation (13 atoms, 6×6×6 k-mesh, spin-polarised, 5 steps): 19 s on 16 vCPUs (Intel Xeon).", "r²SCAN single point with band energies (13 atoms, 6×6×6 k-mesh, bands at 45 k-points): 25 s on 4 vCPUs (Intel Xeon).", "r²SCAN single point with density of states (13 atoms, 5×5×5 k-mesh, 10×10×10 k-mesh for the density of states): 21 s on 4 vCPUs (Intel Xeon).", "r²SCAN+SOC single point with density of states (13 atoms, 5×5×5 k-mesh, 10×10×10 k-mesh for the density of states): 11 s on 16 vCPUs (AMD EPYC).", "Together these used 57 vCPU-minutes."]}}